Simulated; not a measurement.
{"formula": "Cs8AuI3Br4", "space_group": "R-3m", "property": "Bader charges", "method": {"name": "r²SCAN+rVV10, with Bader's analysis of the density", "program": "our DFT code", "known_error": "In our tests on over 100 crystals, our DFT code's and VASP's mean charges of an element differed by 0.01 e in the median, and by about 0.3 e at most, in perchlorates, where our DFT code's match a calculation with all the electrons."}, "notes": ["A Bader charge is not an oxidation state: in a salt it's usually smaller, and in an alloy it also counts how the atoms share the space.", "Our own script averages the atoms' charges, and gives any maximum of the density on a bond between two like atoms of a non-metal or metalloid to those atoms.", "The values leave out spin–orbit coupling.", "The remaining notes are on the crystal's structure and ground state.", "In our tests on compounds of Rh, Ir, Pd, Pt or Au with oxygen or a halogen, the gap in r²SCAN+rVV10 was typically 30 to 50% narrower than HSE06's, which may itself be too wide."], "values": {"mean_charges_e": {"Cs": 0.82, "Au": -0.8, "I": -0.81, "Br": -0.84}, "mean_basin_volumes_Å3": {"Cs": 41.5, "Au": 55.0, "I": 62.3, "Br": 49.2}}, "structure": {"cell": {"a": 10.441, "c": 25.637}, "sites": [["Cs", "6c", 0, 0, 0.2438], ["Cs", "18h", 0.1628, 0.8372, 0.0873], ["Au", "3a", 0, 0, 0], ["I", "9e", 0.5, 0, 0], ["Br", "3b", 0, 0, 0.5], ["Br", "9d", 0.5, 0, 0.5]], "relaxed_in": "r²SCAN+rVV10", "starting_structure": "a calculated one from the Alexandria database"}, "ground_state": {"method": "r²SCAN+rVV10", "program": "our DFT code", "energy_above_hull_meV_per_atom": 56, "magnetic_order": "none"}, "notes_on_the_results": {"notes": ["The basins leave out 4% of the cell, where the density is under 0.001 electrons per bohr³."]}, "run_times": {"this_property": ["Our DFT code, r²SCAN+rVV10 single point with Bader charges (16 atoms, 4×4×4 k-mesh): 20 s on 16 vCPUs (Intel Xeon)."]}}